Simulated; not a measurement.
{"series": "TaH3Cp2* → TaH3(cyclo[CCHCHCHCH])(Cp)* + H* (Cp is cyclopentadienyl, C5H5), on the clean faces of conductors", "what_changes": "the face", "about": "These values are gathered from the members' own records, and the series may have further members that aren't given here. A pair of members is compared in the methods that have both. The methods disagree on it if two put it in opposite orders, each by more than any stated margin, and it's otherwise too close to tell if one is within that margin. Signs are counted likewise. A percentage is null where the mean size is within the margin. Agreement between methods doesn't show that they're right.", "quantities": [{"quantity": "the reaction's energy, in eV", "methods_and_checks": ["Plane-wave PAW DFT. rev-vdW-DF2 made the structures and vibrations, from starts that learned potentials proposed, and r²SCAN+rVV10, optB88-vdW and RPBE are single points on those structures. optB88-vdW is close kin to rev-vdW-DF2, so their agreement shows little, and RPBE has no dispersion, so it binds large fragments too weakly. A star marks what is adsorbed. Each fragment is alone in its cell on a clean face, where a film that grows is crowded and rough. Energies are electronic, with no zero-point energy unless they say so. Against 9 binding energies of H, O and small molecules on Ru, Rh and Ir, derived from measurements, the mean absolute error was 0.33 eV (29% of the mean size) in rev-vdW-DF2, 0.49 (43%) in r²SCAN+rVV10, 0.33 (29%) in optB88-vdW and 0.29 (25%) in RPBE. In rev-vdW-DF2, all of them were too strong. RPBE's error is mostly that of NH₃ and two alkanes, which it binds too weakly or not at all. In rev-vdW-DF2, 7 differences between them of over 0.2 eV (0.61 on average) were 25% off, and 100% had the right sign. So rev-vdW-DF2 missed our pass mark (0.2 eV and 25%, with differences under 50% off and 85% right in sign). Trends between faces are barely tested. No measured case had a halogen, a precursor or a large ligand, or was on Mo or a compound. In all 26 whole reactions that were checked against tabulated enthalpies (of metal halides, carbonyls and RuO₄), all four methods put the way from the gaseous precursor to the film too far uphill, by a mean 1.6 to 1.9 eV a molecule (47% to 57% of the mean size). Their spread doesn't show this error, and how it's shared among the steps is unknown."], "members": [{"member": "TaSi₂(10-12)", "note": "TaH3Cp2* is taken as it lands from the gas, with no full bond from its Ta to the slab. A form with one may be much lower, and may be the one in which it lands on another face.", "rev-vdW-DF2": -0.68, "r²SCAN+rVV10": -0.74, "optB88-vdW": -0.54, "RPBE": -0.04}, {"member": "ε-TaN(10-11)", "note": "TaH3Cp2* has a ring that lies on the slab, and holds its Ta by only one carbon, so it's well on the way to splitting. TaH3(cyclo[CCHCHCHCH])(Cp)* has a ring that lies on the slab, and holds its Ta by only one carbon, so it's well on the way to splitting.", "rev-vdW-DF2": -2.6, "r²SCAN+rVV10": -2.73, "optB88-vdW": -2.46, "RPBE": -1.99}], "agreement": {"margin": 0.05, "all methods but RPBE": {"on_each_member's_sign": {"agree": 2, "disagree": 0}, "on_each_pair's_order": {"agree": 1, "disagree": 0}}, "all methods": {"on_each_member's_sign": {"agree": 1, "disagree": 0, "too_close_to_tell": 1}, "on_each_pair's_order": {"agree": 1, "disagree": 0}}, "r²SCAN+rVV10 against rev-vdW-DF2": {"on_each_member's_sign": {"agree": 2, "disagree": 0}, "on_each_pair's_order": {"agree": 1, "disagree": 0}, "mean_difference": -0.095, "mean_absolute_difference_as_percent_of_the_mean_size": 5.8, "mean_absolute_difference_in_changes_between_members_as_percent_of_their_mean_size": 3.6}, "optB88-vdW against rev-vdW-DF2": {"on_each_member's_sign": {"agree": 2, "disagree": 0}, "on_each_pair's_order": {"agree": 1, "disagree": 0}, "mean_difference": 0.14, "mean_absolute_difference_as_percent_of_the_mean_size": 8.5, "mean_absolute_difference_in_changes_between_members_as_percent_of_their_mean_size": 0.0}, "RPBE against rev-vdW-DF2": {"on_each_member's_sign": {"agree": 1, "disagree": 0, "too_close_to_tell": 1}, "on_each_pair's_order": {"agree": 1, "disagree": 0}, "mean_difference": 0.625, "mean_absolute_difference_as_percent_of_the_mean_size": 38.1, "mean_absolute_difference_in_changes_between_members_as_percent_of_their_mean_size": 1.6}}}, {"quantity": "the barrier, as the rise from the reactants to the highest of them, the top and the products, in eV", "methods_and_checks": ["Plane-wave PAW DFT. rev-vdW-DF2 made the structures and vibrations, from starts that learned potentials proposed, and r²SCAN+rVV10, optB88-vdW and RPBE are single points on those structures. optB88-vdW is close kin to rev-vdW-DF2, so their agreement shows little, and RPBE has no dispersion, so it binds large fragments too weakly. A star marks what is adsorbed. Each fragment is alone in its cell on a clean face, where a film that grows is crowded and rough. Energies are electronic, with no zero-point energy unless they say so. Against 15 barriers of small molecules on Ru, Rh, Ir and NiAl, derived from measurements (three are those of functionals that match molecular beams, one of them RPBE), the mean absolute error was 0.41 eV (46% of the mean size) in rev-vdW-DF2, 0.50 (55%) in r²SCAN+rVV10, 0.35 (39%) in optB88-vdW and 0.16 (18%) in RPBE. On average rev-vdW-DF2 put the 7 from the gas 0.56 eV (77%) too low, the 5 splittings on the surface 0.29 eV (31%) too low and the 3 recombinations 0.28 eV (22%) too high. In rev-vdW-DF2, 29 differences between them of over 0.2 eV (0.87 on average) were 58% off, and 86% had the right sign. So rev-vdW-DF2 missed our pass mark (0.2 eV and 25%, with differences under 50% off and 85% right in sign). RPBE met it. Trends between faces are barely tested. No measured case had a halogen, a precursor or a large ligand, or was on Mo or a silicide. In all 26 whole reactions that were checked against tabulated enthalpies (of metal halides, carbonyls and RuO₄), all four methods put the way from the gaseous precursor to the film too far uphill, by a mean 1.6 to 1.9 eV a molecule (47% to 57% of the mean size). Their spread doesn't show this error, and how it's shared among the steps is unknown."], "members": [{"member": "TaSi₂(10-12)", "note": "TaH3Cp2* is taken as it lands from the gas, with no full bond from its Ta to the slab. A form with one may be much lower, and may be the one in which it lands on another face. On PET-MAD the molecule broke as it landed in 32 of 112 tries, so it probably also has a faster way to split than this one.", "rev-vdW-DF2": 0.62, "r²SCAN+rVV10": 0.7, "optB88-vdW": 0.83, "RPBE": 1.21}, {"member": "ε-TaN(10-11)", "note": "TaH3Cp2* has a ring that lies on the slab, and holds its Ta by only one carbon, so it's well on the way to splitting. TaH3(cyclo[CCHCHCHCH])(Cp)* has a ring that lies on the slab, and holds its Ta by only one carbon, so it's well on the way to splitting. On PET-MAD the molecule broke as it landed in 28 of 112 tries, so it probably also has a faster way to split than this one.", "rev-vdW-DF2": 0.82, "r²SCAN+rVV10": 0.9, "optB88-vdW": 0.84, "RPBE": 0.94}], "agreement": {"margin": 0.05, "all methods but RPBE": {"on_each_member's_sign": {"agree": 2, "disagree": 0}, "on_each_pair's_order": {"agree": 0, "disagree": 0, "too_close_to_tell": 1}}, "all methods": {"on_each_member's_sign": {"agree": 2, "disagree": 0}, "on_each_pair's_order": {"agree": 0, "disagree": 1}}, "r²SCAN+rVV10 against rev-vdW-DF2": {"on_each_member's_sign": {"agree": 2, "disagree": 0}, "on_each_pair's_order": {"agree": 1, "disagree": 0}, "mean_difference": 0.08, "mean_absolute_difference_as_percent_of_the_mean_size": 11.1, "mean_absolute_difference_in_changes_between_members_as_percent_of_their_mean_size": 0.0}, "optB88-vdW against rev-vdW-DF2": {"on_each_member's_sign": {"agree": 2, "disagree": 0}, "on_each_pair's_order": {"agree": 0, "disagree": 0, "too_close_to_tell": 1}, "mean_difference": 0.115, "mean_absolute_difference_as_percent_of_the_mean_size": 16.0, "mean_absolute_difference_in_changes_between_members_as_percent_of_their_mean_size": 95.0}, "RPBE against rev-vdW-DF2": {"on_each_member's_sign": {"agree": 2, "disagree": 0}, "on_each_pair's_order": {"agree": 0, "disagree": 1}, "mean_difference": 0.355, "mean_absolute_difference_as_percent_of_the_mean_size": 49.3, "mean_absolute_difference_in_changes_between_members_as_percent_of_their_mean_size": 235.0}}}]}